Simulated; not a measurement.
{"formula": "Ba3CaY3Te8", "space_group": "R-3m", "property": "relaxed structure and formation energy", "method": {"name": "r²SCAN+rVV10", "program": "dft"}, "notes": ["A learned potential took the relaxation's first steps, and DFT finished it. No distortion of lower symmetry was looked for, except any that an order of spins or orbitals brings, so the crystal may be unstable against one.", "The values with spin–orbit coupling rest on a further run, with no atom moved. All the others leave it out.", "The hull is built from a list of measured and predicted phases of these elements, in the same method. Most of those were relaxed by a learned potential and then loosely by DFT, which in a few left the potential's cell as it was.", "In our tests the cohesive energies of 22 transition metals missed by 0.4 eV per atom on average, and a compound carries its elements' errors in proportion.", "The states at the Fermi level are averaged over about 0.1 eV.", "A label such as Te1 counts that element's sites, in the structure's order.", "The formation energy is relative to bcc Ba, fcc Ca, hcp Y (ferromagnetic in r²SCAN+rVV10, unlike the real metal; the moments lower that metal by about 40 meV per Y atom) and trigonal Te.", "Our list of phases has no other structure of this formula, so none was compared."], "values": {"formation_energy_eV_per_atom": -1.846, "energy_above_hull_meV_per_atom": 50, "cohesive_energy_eV_per_atom": 4.64, "band_gap_eV": 0.0, "states_at_fermi_level_per_eV_per_atom": 0.23, "unenhanced_sommerfeld_coefficient_mJ_per_K2_per_mol_of_atoms": 0.55, "density_g_per_cm3": 5.23, "volume_Å3_per_atom": 36.84, "magnetic_order": "none", "formation_energy_with_spin_orbit_eV_per_atom": -1.838, "band_gap_with_spin_orbit_eV": 0.0, "states_at_fermi_level_with_spin_orbit_per_eV_per_atom": 0.23, "dimensions_of_bonding": 3, "is_polar": false, "nearest_neighbours_Å": {"Y–Te": 3.09, "Ca–Te": 3.2, "Ba–Te": 3.42}, "neighbours": {"Ba": "6 Te (2 at 3.42 and 4 at 3.44 Å) [BaTe₆ octahedron, angles 82 to 98°]", "Ca": "6 Te at 3.20 Å [CaTe₆ octahedron, angles 87 to 93°]", "Y": "6 Te (4 at 3.09 and 2 at 3.11 Å) [YTe₆ octahedron, angles 87 to 93°]", "Te1": "3 Y at 3.11 Å and 3 Ba at 3.42 Å", "Te2": "2 Y at 3.09 Å, 1 Ca at 3.20 Å and 2 Ba at 3.44 Å"}, "lowest_mixture_of_other_formulas": [{"formula": "BaTe", "space_group": "Fm-3m", "share_of_atoms": 0.311, "formation_energy_eV_per_atom": -2.114, "structure_is_from": "the Materials Project"}, {"formula": "BaY2Te4", "space_group": "Pnma", "share_of_atoms": 0.311, "formation_energy_eV_per_atom": -1.85, "structure_is_from": "the Materials Project"}, {"formula": "Y5Te6", "space_group": "C2/m", "share_of_atoms": 0.244, "formation_energy_eV_per_atom": -1.663, "structure_is_from": "Alexandria"}, {"formula": "CaTe", "space_group": "Fm-3m", "share_of_atoms": 0.133, "formation_energy_eV_per_atom": -1.927, "structure_is_from": "the Materials Project"}], "energy_above_that_mixture_meV_per_atom": 50}, "structure": {"cell": {"a": 9.013, "c": 23.566}, "sites": [["Ba", "9d", 0.5, 0, 0.5], ["Ca", "3a", 0, 0, 0], ["Y", "9e", 0.5, 0, 0], ["Te", "6c", 0, 0, 0.2609], ["Te", "18h", 0.1609, 0.8391, 0.5931]], "relaxed_in": "r²SCAN+rVV10", "before_relaxation": {"source": "a calculated one from the Alexandria database", "space_group": "R-3m", "cell": {"a": 9.087, "c": 23.804}, "sites": [["Ba", "9d", 0.5, 0, 0.5], ["Ca", "3a", 0, 0, 0], ["Y", "9e", 0.5, 0, 0], ["Te", "6c", 0, 0, 0.2612], ["Te", "18h", 0.161, 0.839, 0.5937]]}}, "notes_on_the_results": {"notes": ["Through its 6 Te, Ba shares edges with 4 Ba, 2 Ca and 4 Y, and corners with 6 Y. Through its 6 Te, Ca shares edges with 6 Ba and 6 Y. Through its 6 Te, Y shares edges with 4 Ba, 2 Ca and 4 Y, and corners with 6 Ba.", "No lower state came from starting with parallel spins.", "Its Fermi level lies about 0.5 eV above a gap of about 1.0 eV, with 1 electron between them for every 15 atoms."], "on_the_method": {"known_error": "On compounds with a large volume per atom in our tests, it missed measured formation enthalpies by 0.06 eV per atom and volumes by 1.7% on average. Its competing phases and elements may have used any of our builds. Put on one zero, their energies agreed within 0.13 meV per atom in nine of ten, but about one magnetic run in fifty ended in another state."}}, "run_times": {"relaxation_and_ground_state": ["The learned potential PET-MAD, first guess at the structure, which DFT may not use (15 atoms): 19 s on 4 vCPUs (AMD EPYC).", "r²SCAN+rVV10 single point, 2 runs (15 atoms): 18 s (16 k-points, spin-polarised) and 21 s (4×4×4 k-mesh, light settings) on 4 vCPUs.", "r²SCAN+rVV10 single point, 2 runs (15 atoms, 4×4×4 k-mesh, spin-polarised, light settings): 8 to 10 s each on 16 vCPUs (AMD EPYC).", "r²SCAN+rVV10 relaxation, 2 runs (15 atoms): 16 s (196 k-points, 3 steps) and 17 s (4×4×4 k-mesh, 6 steps) on 16 vCPUs (AMD EPYC).", "r²SCAN+rVV10 single point with band energies (15 atoms, 108 k-points, bands at 60 k-points): 17 s on 16 vCPUs (AMD EPYC).", "r²SCAN+rVV10 single point with density of states (15 atoms, 50 k-points, 400-point k-mesh for the density of states): 32 s on 16 vCPUs (Intel Xeon).", "r²SCAN+rVV10+SOC single point with density of states (15 atoms, 50 k-points, 400-point k-mesh for the density of states): 37 s on 16 vCPUs (AMD EPYC).", "Together these used 40 vCPU-minutes."]}}